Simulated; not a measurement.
{"formula": "TmCuW2O8", "space_group": "P2/c", "property": "band gap", "method": {"name": "HSE06, without phonons or spin–orbit coupling, but for the values that name the coupling", "program": "our DFT code", "known_error": "In our tests on 25 oxides of early transition metals to which it gave 2 to 4 eV, HSE06 missed the measured gap, mostly an edge of absorption, by 0.4 eV on average, and was usually too wide."}, "notes": ["HSE06's band edges were sought on its k-mesh, at points where the ground state's bands lie at or near their edges, and where its own levels pointed to a narrower gap. So a place that symmetry doesn't fix is usually taken from those bands, and is only rough.", "Real 4f levels can lie within the gap, and absorb light below it.", "Coordinates of k are in the reciprocal axes of the conventional cell.", "The remaining notes are on the crystal's structure and ground state.", "Tm is calculated as trivalent, with its 4f electrons held in the core, so their moment and levels are left out. Its PAW file is pslibrary's, regenerated with an added f projector that was set by agreement with VASP.", "r²SCAN binds monovalent Cu in oxides too weakly against divalent Cu and the metal, by about 0.1 eV for each Cu atom in our test against measurement. So it makes Cu₂O unstable against CuO and Cu, though the real one is stable. Tm's empty 4f level may really lie below the conduction band, and narrow the gap.", "The ground state's values with spin–orbit coupling are our DFT code's without it, plus the changes that VASP finds in r²SCAN, since our DFT code can't add it with our PAW files that hold 4f electrons in the core."], "values": {"band_gap_eV": 2.06, "gap_type": "indirect", "valence_top_at": "zone-boundary point k = (0.5, 0.5, 0)", "conduction_bottom_at": "zone-boundary point k = (0, 0.5, 0)", "least_direct_gap_eV": 2.26, "least_direct_gap_at": "near k = (0.26, 0.5, 0.13)", "band_gap_with_spin_orbit_eV": 2.03, "least_direct_gap_with_spin_orbit_eV": 2.2}, "structure": {"cell": {"a": 4.978, "b": 5.845, "c": 10.814, "beta": 114.51}, "sites": [["Tm", "2e", 0, 0.1844, 0.25], ["Cu", "2f", 0.5, 0.7898, 0.25], ["W", "4g", 0.2355, 0.3219, 0.9853], ["O", "4g", 0.1541, 0.4113, 0.6136], ["O", "4g", 0.2157, 0.1323, 0.1116], ["O", "4g", 0.2708, 0.1294, 0.8633], ["O", "4g", 0.3446, 0.3878, 0.4043]], "relaxed_in": "r²SCAN", "starting_structure": "a measured one from the Crystallography Open Database"}, "ground_state": {"method": "r²SCAN", "program": "our DFT code", "energy_above_hull_meV_per_atom": 9, "band_gap_eV": 1.09, "band_gap_with_spin_orbit_eV": 1.06, "magnetic_order_without_4f_moments": "none"}, "notes_on_the_results": {"notes": ["The gap with spin–orbit coupling is HSE06's, less the 0.03 eV that the coupling takes from the gap in VASP's r²SCAN on this structure. That is only an estimate. The least direct gap with it is estimated in the same way. The coupling can't be added in our DFT code, since our PAW files with 4f electrons in the core are only scalar-relativistic."]}, "run_times": {"this_property": ["Our DFT code, HSE06 single point with band energies (24 atoms, 60 k-points, bands at 7 k-points): 6.4 min on 16 vCPUs (AMD EPYC)."]}}